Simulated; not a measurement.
{"formula": "NbMnAl2", "space_group": "P4/mmm", "property": "magnetic ground state among collinear orders", "method": {"name": "r²SCAN", "program": "dft", "known_error": "On metals of V to Ni other than oxides and halides in our tests, it told rightly whether a magnet has a net moment or is an antiferromagnet in 82 of 96, made strong magnets' net moments 14% too large on average, and gave moments to 13 of 22 that have no magnetic order. Its competing phases and elements may have used any of our builds. Put on one zero, their energies agreed within 0.13 meV per atom in nine of ten, but about one magnetic run in fifty ended in another state."}, "notes": ["The moments are spins alone, and a site's is that within a sphere whose radius is about 0.4 of its atom's shortest bond.", "Moments that are too large can reverse the polarisation's sign, as they do in iron.", "In our tests r²SCAN made most magnetic metals' net moments too large, a few by over half. A weak moment can be several times too large, and even a large one may not be real."], "caution": "Some of these results are doubtful; see the notes after them.", "values": {"magnetic_order": "ferromagnetic", "kind_of_order_is_decided_in_this_method": true, "net_moment_μB_per_formula_unit": 3.12, "magnetisation_T": 0.59, "site_moments_μB": {"Nb": 0.06, "Mn": 3.17, "Al": -0.07}, "spin_polarisation_at_fermi_level_percent": -29, "list_of_orders": [{"order": "parallel spins", "energy_meV_per_magnetic_atom": 0}, {"order": "spins opposed in none of the Mn–Mn pairs at 2.78 Å, none at 3.93 Å and all at 7.92 Å", "energy_meV_per_magnetic_atom": 8.2}, {"order": "spins opposed in 1/4 of the Mn–Mn pairs at 2.78 Å, half at 3.93 Å and none at 7.92 Å", "energy_meV_per_magnetic_atom": 74}, {"order": "spins opposed in half of the Mn–Mn pairs at 2.78 Å, half at 3.93 Å and all at 7.92 Å", "energy_meV_per_magnetic_atom": 94}, {"order": "spins opposed in all of the Mn–Mn pairs at 2.78 Å, none at 3.93 Å and none at 7.92 Å", "energy_meV_per_magnetic_atom": 335}]}, "structure": {"cell": {"a": 2.782, "c": 7.911}, "sites": [["Nb", "1a", 0, 0, 0], ["Mn", "1b", 0, 0, 0.5], ["Al", "2h", 0.5, 0.5, 0.2695]], "relaxed_in": "r²SCAN", "starting_structure": "a calculated one from the Alexandria database"}, "ground_state": {"method": "r²SCAN", "program": "dft", "energy_above_hull_meV_per_atom": 32}, "notes_on_the_results": {"notes": ["By their coarse meshes of k-points, the list's energies can be several meV off.", "The polarisation is averaged over about 0.1 eV, and is negative since it favours the minority spin.", "This is the lowest state found from nine collinear starts. The list's distances and energies, per Mn, are from rougher runs with fewer k-points, on the structure relaxed from parallel spins. With the two compared states relaxed and with the full k-points, the best other state lies 7.2 meV per Mn higher. The list leaves out further states, from +191 up."]}}